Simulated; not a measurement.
{"title": "GeH₄(g) + H* → GeH₃* + H₂(g), at a surface Si atom on H-covered Si(001)-2×1, strained by +3.0% in its plane", "sort": "exchange with a surface group", "process": "epitaxy on Si from the vapour, or its doping, pretreatment or contamination", "equation": "GeH₄(g) + H* → GeH₃* + H₂(g)", "surface": "H-covered Si(001)-2×1, strained by +3.0% in its plane: rows of dimers, eight to a cell. Each dangling bond bears H. The site is a surface Si atom. In the equation, * marks a group on the surface.", "molecules": ["germane"], "series": [{"series": "exchange with a surface group, as the strain changes (reaction: GeH₄(g) + H* → GeH₃* + H₂(g); crystal: Si; face: (001)-2×1; cover of the other sites: H; at a surface Si atom)", "what_changes": "the strain", "here": "strained by +3.0% in its plane"}, {"series": "exchange with a surface group, as the reaction changes (crystal: Si; face: (001)-2×1; cover of the other sites: H; strain: strained by +3.0% in its plane; at a surface Si atom)", "what_changes": "the reaction", "here": "GeH₄(g) + H* → GeH₃* + H₂(g)"}], "method": {"slab": "The slab has 7 atomic layers, and was built, before its strain, at the bulk's r²SCAN+rVV10 lattice constants. Its lowest two layers are held, as is the underside's ending of H. The top's reconstruction and cover were chosen, and weren't tested against others. For this record DFT relaxed all but the 64 held atoms of the slab's 160 (Si₁₁₂H₄₈), in a periodic cell of 15.84 by 15.84 Å at 90° (2.51 nm²) that is 27.5 Å high.", "dft": "Plane-wave PAW DFT in our DFT code, with a cutoff of 510 eV (around which the plane waves fade out), the single k-point (0.25, 0.25), Gaussian smearing of 0.02 eV and a dipole correction. Each gas is one molecule in a box, at the same cutoff. Structures were converged on r²SCAN+rVV10's own forces, to 0.03 eV/Å unless a doubt says otherwise, by our optimiser, in which a learned potential only chooses the next point. Each energy is then a single point with a search for lower electronic states, magnetic ones included. The values in HSE06-D3(BJ), rev-vdW-DF2 and RPBE are such single points on r²SCAN+rVV10's structures, and not those methods' own minima or saddles. RPBE has no dispersion term, so can put a state that dispersion binds, as it does a large adsorbed molecule, far too high.", "search": "Paths were searched with the potential PET-MAD (PET-MAD-S 1.6, learned from r²SCAN without spin), with D3(BJ) added. From 2 choices of reacting atoms it relaxed 112 poses with the bonds half made, tried to climb from 16 of them to saddles, and drove the bonds from 10 other starts, and found 11 paths, repeats included. The choices were of these sorts: the two bonds swap partners; the molecule's Ge atom gives one of its own H atoms to the leaving group, and takes the surface's. 3 of the lowest paths were then tried in DFT. The record gives one that runs downhill from the gas if there is one, and otherwise the lowest, preferring those without side reactions. Each saddle has a negative curvature in DFT, and was followed down on both sides. A lower path, or another reaction altogether, may exist. Any barrier between the gas and the path's start wasn't searched for in DFT.", "clusters": "A value “on a cluster” is the slab's in HSE06-D3(BJ), plus the named method's less HSE06-D3(BJ)'s on H18GeSi5, which is cut from each structure around the reacting atoms, with H on its 11 cut bonds. A gas is its own cluster. Those runs are our DFT code's, all-electron and scalar-relativistic, with the functionals in x2c-TZVPPall with added diffuse functions, and with no counterpoise correction. CCSD(T) is on restricted Hartree–Fock orbitals, with a frozen core and frozen natural orbitals, in x2c-TZVPPall, and MP2 adds the step to x2c-QZVPPall with diffuse functions, without extrapolating. Whatever the cluster leaves out, such as most of a molecule's binding by dispersion, stays the hybrid's. As a test of the cut, the change from r²SCAN+rVV10 to HSE06-D3(BJ) in the reaction energy differs by 0.06 eV between cluster and slab, or 24% of that value.", "zero_point_terms": "They are harmonic, from the vibrations of 12 atoms at and around the reacting bonds, with all the others held. Each is for r²SCAN+rVV10's own states, and needn't suit a method whose value is between others.", "warnings": "The optimiser's points go through the program's interface for dynamics, which can warn of a trajectory's energy whenever the search jumps to an unrelated structure. A real change of electronic state at a given structure shows against its single point, and is then listed as a doubt."}, "known_errors": ["This sort of step hasn't been checked against measurements. Where 17 of our saddles' energies from the gas were set against experiments, mostly for small molecules on silicon and metals, r²SCAN+rVV10 was off by 0.38 eV on average (70% of their mean size), and too low in 16. On the same structures the error was 0.30 eV (55%) in rev-vdW-DF2, 0.28 eV (51%) in RPBE.", "In 94 random steps of this kind, a second search with two to four times the tries found a path more than 0.1 eV lower, or one with no barrier, in 6, where barriers averaged 1.0 eV. Six slower ones hadn't ended, and neither search can find a mechanism that wasn't among its routes.", "On our structures, mostly of non-metals, VASP's single points repeated 133 of r²SCAN+rVV10's barriers to 0.008 eV on average (1% of their mean size), and 159 reaction energies to 0.012 eV (1%). A finer k-mesh moved such values by under 0.01 eV on average (under 1%), and by 0.17 eV at most.", "Energies are electronic ones, extrapolated to no smearing, with no zero-point, thermal or entropy terms and no spin–orbit coupling. They hold for this slab and coverage, and the slab's size wasn't varied for this case."], "doubts": ["Some of these results are doubtful; see the notes after them."], "reacting_bonds": {"site_and_mechanism": "the two bonds swap partners", "bonds_to_form": ["Ge161–Si11", "H162–H159"], "bonds_to_break": ["Ge161–H162", "Si11–H159"]}, "outcome": "One saddle was found on the path.", "values": [{"quantity": "barrier", "definition": "The energy of the saddle less that of the path's start.", "eV": null}, {"quantity": "saddle's energy from the gas", "definition": "The energy of the saddle less that of the reactants apart. It's negative where the saddle lies below the gas's level.", "eV": null}, {"quantity": "reverse barrier", "definition": "The energy of the saddle less that of the path's end.", "eV": null}, {"quantity": "largest rise", "definition": "Each method's own largest rise from one state to a later one, between the reactants and the products, among the states that it calculated. In r²SCAN+rVV10 it's from the path's start to the saddle.", "eV": null}, {"quantity": "adsorption energy", "definition": "The energy of the path's start less that of the reactants apart. It's negative where the gas binds, before it reacts. Only places near the reacting sites were searched.", "eV": {"r²SCAN+rVV10": -0.21, "CCSD(T) on a cluster": -0.28, "HSE06-D3(BJ)": -0.32, "rev-vdW-DF2": -0.22, "RPBE": 0.17, "ωB97M-V on a cluster": -0.29}, "agreement": "The slab's 3 methods with dispersion agree on the sign, and span 0.11 eV, or 52% of r²SCAN+rVV10's value. RPBE, without dispersion, has the opposite sign to r²SCAN+rVV10.", "zero_point_term_to_add_eV": {"r²SCAN+rVV10": 0.03}}, {"quantity": "reaction energy", "definition": "The energy of the products apart less that of the reactants apart. It's negative where the step releases energy. The surface after was relaxed from this path's end, and may not be in its lowest form.", "eV": {"r²SCAN+rVV10": -0.27, "CCSD(T) on a cluster": -0.29, "HSE06-D3(BJ)": -0.37, "rev-vdW-DF2": -0.31, "RPBE": -0.07, "ωB97M-V on a cluster": -0.25}, "agreement": "The slab's 3 methods with dispersion agree on the sign, and span 0.10 eV, or 37% of r²SCAN+rVV10's value. RPBE, without dispersion, has the same sign as r²SCAN+rVV10.", "zero_point_term_to_add_eV": {"r²SCAN+rVV10": -0.11}}, {"quantity": "reaction energy before anything leaves", "definition": "The energy of the path's end less that of the reactants apart.", "eV": {"r²SCAN+rVV10": -0.27, "CCSD(T) on a cluster": -0.31, "HSE06-D3(BJ)": -0.39, "rev-vdW-DF2": -0.33, "RPBE": -0.08, "ωB97M-V on a cluster": -0.27}, "agreement": "The slab's 3 methods with dispersion agree on the sign, and span 0.12 eV, or 44% of r²SCAN+rVV10's value. RPBE, without dispersion, has the same sign as r²SCAN+rVV10.", "zero_point_term_to_add_eV": {"r²SCAN+rVV10": -0.08}}, {"quantity": "desorption energy of what leaves", "definition": "The energy of the products apart less that of the path's end. It includes the surface's relaxation afterwards, and no barrier to it was searched for.", "eV": {"r²SCAN+rVV10": 0.01, "CCSD(T) on a cluster": 0.02, "HSE06-D3(BJ)": 0.03, "rev-vdW-DF2": 0.02, "RPBE": 0.01, "ωB97M-V on a cluster": 0.02}, "agreement": "The slab's 3 methods with dispersion agree on the sign, and span 0.02 eV.", "zero_point_term_to_add_eV": {"r²SCAN+rVV10": -0.03}}], "notes": ["No rate is given, since the barrier or the vibrations that were calculated don't support one."], "states": {"about": "All of these are r²SCAN+rVV10's, unless a key names another method. An atom's number is its place in the cell, and a bonded neighbour is any atom within about 1.3 times the sum of the covalent radii, which at a saddle can be a mere contact. Energies count from the surface before the step, with any arriving gas far away. An imaginary wavenumber is from DFT's curvature along a direction that the optimiser's model gave, so its size is a lower limit. Stiff vibrations are the harmonic ones above 1300 cm⁻¹, of the atoms around the reacting bonds alone. Bader's charges are left out where their basins were doubtful, and on a slab with covalent bonds between like atoms, where their signs can mislead. Löwdin's are on another scale, and are too positive by the electrons that their orbitals miss, as their mean shows. A slab's gap and edges are those of the whole thin slab at its k-points, surface states and underside included, so they aren't the material's own. Those points omit Γ, so they can overstate even the slab's gap, and serve only to compare states. Where a molecule has no bound empty level, its LUMO is a state of its box. The dipole is the whole cell's, and is positive where its positive end is on top.", "in_order": [{"state": "the surface before the step", "is": "a minimum", "lengths_Å": {"Si11–H159": 1.49}, "stiff_vibrations_per_cm": [2118, 2149, 2156], "bonded_neighbours_Å": {"Si11": "H159 1.49, Si23 2.39, Si27 2.39, Si12 2.42", "H159": "Si11 1.49"}, "loewdin_charges_e": {"Si11": 0.15, "H159": -0.04, "mean of all atoms": 0.04}, "gap_eV": {"r²SCAN+rVV10": 1.64, "HSE06-D3(BJ)": 2.09}, "band_edges_from_the_vacuum_eV": {"r²SCAN+rVV10": {"highest_filled": -5.43, "lowest_empty": -3.79}, "HSE06-D3(BJ)": {"highest_filled": -5.67, "lowest_empty": -3.58}}, "dipole_e_Å": 0.14}, {"state": "the arriving gas", "is": "a molecule of GeH₄", "lengths_Å": {"Ge161–H162": 1.52}, "stiff_vibrations_per_cm": [2165, 2175, 2176, 2176], "bonded_neighbours_Å": {"Ge161": "H162 1.52, H165 1.52, H164 1.52, H163 1.52", "H162": "Ge161 1.52"}, "loewdin_charges_e": {"Ge161": 0.39, "H162": -0.04, "mean of all atoms": 0.04}, "homo_lumo_gap_eV": {"r²SCAN+rVV10": 8.5, "HSE06-D3(BJ)": 8.66}}, {"state": "the path's start", "is": "a minimum", "energy_eV": -0.21, "lengths_Å": {"Ge161–Si11": 4.19, "H162–H159": 3.09, "Ge161–H162": 1.52, "Si11–H159": 1.49}, "stiff_vibrations_per_cm": [2122, 2133, 2150, 2157, 2160, 2169, 2172], "bonded_neighbours_Å": {"Si11": "H159 1.49, Si23 2.39, Si27 2.39, Si12 2.42", "H159": "Si11 1.49", "Ge161": "H163 1.52, H162 1.52, H164 1.52, H165 1.53", "H162": "Ge161 1.52"}, "loewdin_charges_e": {"Si11": 0.15, "H159": -0.06, "Ge161": 0.36, "H162": -0.04, "mean of all atoms": 0.04}, "gap_eV": {"r²SCAN+rVV10": 1.64, "HSE06-D3(BJ)": 2.09}, "dipole_e_Å": 0.16}, {"state": "the saddle", "is": "a saddle", "energy_eV": 2.34, "lengths_Å": {"Ge161–Si11": 3.93, "H162–H159": 0.79, "Ge161–H162": 2.25, "Si11–H159": 2.48}, "angles_deg": {"H162–Ge161–Si11": 56, "H159–Si11–Ge161": 37, "Ge161–H162–H159": 96, "Si11–H159–H162": 170}, "imaginary_wavenumber_per_cm": 292, "stiff_vibrations_per_cm": [1630, 2132, 2148, 2215, 2236, 3539], "bonded_neighbours_Å": {"Si11": "Si27 2.41, Si23 2.41, Si12 2.44", "H159": "H162 0.79", "Ge161": "H165 1.51, H163 1.51, H164 1.52, H154 1.72", "H162": "H159 0.79"}, "loewdin_charges_e": {"Si11": -0.27, "H159": 0.07, "Ge161": 0.56, "H162": -0.01, "mean of all atoms": 0.04}, "gap_eV": {"r²SCAN+rVV10": 0.76, "HSE06-D3(BJ)": 1.14}, "dipole_e_Å": 0.54, "other_bonds_since_the_reactants": "H154–Ge161 formed"}, {"state": "the path's end", "is": "a minimum", "energy_eV": -0.27, "lengths_Å": {"Ge161–Si11": 2.39, "H162–H159": 0.74, "Ge161–H162": 4.74, "Si11–H159": 5.33}, "stiff_vibrations_per_cm": [2112, 2117, 2123, 2137, 2151, 4425], "bonded_neighbours_Å": {"Si11": "Ge161 2.39, Si27 2.39, Si23 2.39, Si12 2.43", "H159": "H162 0.74", "Ge161": "H164 1.53, H163 1.53, H165 1.53, Si11 2.39", "H162": "H159 0.74"}, "loewdin_charges_e": {"Si11": 0.03, "H159": 0.04, "Ge161": 0.25, "H162": 0.04, "mean of all atoms": 0.04}, "gap_eV": {"r²SCAN+rVV10": 1.64, "HSE06-D3(BJ)": 2.09}, "dipole_e_Å": 0.14}, {"state": "the surface after the step", "is": "a minimum", "lengths_Å": {"Ge161–Si11": 2.39}, "stiff_vibrations_per_cm": [2113, 2117, 2125, 2135, 2152], "bonded_neighbours_Å": {"Si11": "Ge161 2.39, Si27 2.39, Si23 2.39, Si12 2.42", "Ge161": "H164 1.53, H165 1.53, H163 1.53, Si11 2.39"}, "loewdin_charges_e": {"Si11": 0.03, "Ge161": 0.25, "mean of all atoms": 0.04}, "gap_eV": {"r²SCAN+rVV10": 1.64, "HSE06-D3(BJ)": 2.09}, "band_edges_from_the_vacuum_eV": {"r²SCAN+rVV10": {"highest_filled": -5.43, "lowest_empty": -3.79}, "HSE06-D3(BJ)": {"highest_filled": -5.68, "lowest_empty": -3.59}}, "dipole_e_Å": 0.14}, {"state": "the leaving gas", "is": "a molecule of H₂", "lengths_Å": {"H162–H159": 0.74}, "stiff_vibrations_per_cm": [4431], "bonded_neighbours_Å": {"H159": "H162 0.74", "H162": "H159 0.74"}, "loewdin_charges_e": {"H159": 0.04, "H162": 0.04, "mean of all atoms": 0.04}, "homo_lumo_gap_eV": {"r²SCAN+rVV10": 10.91, "HSE06-D3(BJ)": 11.49}}]}, "structures": {"about": "Positions in Å of the reacting groups and the atoms that hold them, with the vacuum along +z. The slab is periodic in its plane, so two bonded atoms may be printed a cell apart. The minima and saddles are r²SCAN+rVV10's.", "the path's start": "Si11 8.70 7.92 14.77; Si12 11.12 7.92 14.76; Si23 8.05 5.94 13.60; Si27 8.05 9.90 13.60; H154 3.64 7.90 16.19; H159 8.23 7.90 16.19; Ge161 5.94 9.46 17.51; H162 7.19 10.06 18.13; H163 5.93 7.96 17.73; H164 4.70 10.07 18.14; H165 5.94 9.75 16.01", "the saddle": "Si11 8.59 7.92 15.04; Si12 11.02 7.92 14.80; Si23 8.08 6.02 13.64; Si27 8.08 9.81 13.64; H154 3.58 7.92 16.13; H159 7.55 7.91 17.29; Ge161 5.13 7.92 16.88; H162 7.10 7.91 17.94; H163 5.66 6.62 16.32; H164 4.55 7.92 18.28; H165 5.66 9.21 16.33", "the path's end": "Si11 8.66 7.92 14.77; Si12 11.09 7.92 14.77; Si23 8.05 5.94 13.58; Si27 8.05 9.90 13.58; H154 3.68 7.92 16.18; H159 11.68 7.92 19.17; Ge161 7.69 7.92 16.95; H162 11.42 7.93 19.87; H163 6.81 6.68 17.12; H164 8.73 7.92 18.06; H165 6.80 9.15 17.11"}, "notes_on_the_results": {"doubts": ["Another proposed path, which might be lower, came to nothing in DFT. A fragment took another site first."]}, "run_times": ["relaxations with the learned potential PET-MAD and D3(BJ) (160 atoms): 37 s on 8 vCPUs (AMD EPYC).", "search for the step's paths with the learned potential PET-MAD and D3(BJ) (165 atoms): 5,721 s on 16 vCPUs (AMD EPYC).", "r²SCAN+rVV10 relaxation in our DFT code, with the learned potential PET-MAD choosing the steps, 5 runs (160 to 165 atoms): 67 to 109 s each on 16 vCPUs (AMD EPYC, Intel Xeon).", "r²SCAN+rVV10 single point in our DFT code, with a search for lower electronic states, 8 runs (160 to 165 atoms): 103 to 217 s each on 16 vCPUs (AMD EPYC).", "r²SCAN+rVV10 relaxation of a molecule in our DFT code, with the learned potential PET-MAD choosing the steps, 2 runs (2 to 5 atoms): 18 to 20 s each on 8 vCPUs (AMD EPYC, AMD EPYC 9755).", "r²SCAN+rVV10 single point of a molecule in our DFT code, with a search for lower electronic states, 2 runs (2 to 5 atoms): 19 to 57 s each on 8 vCPUs (AMD EPYC, AMD EPYC 9755).", "r²SCAN+rVV10 search for saddles and their ends in our DFT code, with the learned potential PET-MAD choosing the steps (165 atoms): 23,906 s on 16 vCPUs (Intel Xeon).", "rev-vdW-DF2 single point of a molecule in our DFT code, with a search for lower electronic states, 2 runs (2 to 5 atoms): 11 s each on 8 vCPUs (AMD EPYC, AMD EPYC 9755).", "RPBE single point of a molecule in our DFT code, with a search for lower electronic states, 2 runs (2 to 5 atoms): 6 to 14 s each on 8 vCPUs (AMD EPYC, AMD EPYC 9755).", "HSE06-D3(BJ) single point of a molecule in our DFT code, with a search for lower electronic states, 2 runs (2 to 5 atoms): 15 to 16 s each on 8 vCPUs (AMD EPYC, AMD EPYC 9755).", "rev-vdW-DF2 single point in our DFT code, with a search for lower electronic states (160 atoms): 105 s on 16 vCPUs (AMD EPYC).", "RPBE single point in our DFT code, with a search for lower electronic states (160 atoms): 80 s on 16 vCPUs (AMD EPYC).", "HSE06-D3(BJ) single point in our DFT code, with a search for lower electronic states (160 atoms): 19 s on one H200.", "rev-vdW-DF2 single points on 4 structures in our DFT code, with a search for lower electronic states (165 atoms): 504 s on 16 vCPUs (Intel Xeon).", "RPBE single points on 4 structures in our DFT code, with a search for lower electronic states (165 atoms): 491 s on 16 vCPUs (AMD EPYC 9755).", "HSE06-D3(BJ) single points on 4 structures in our DFT code, with a search for lower electronic states (165 atoms): 2,399 s on 16 vCPUs (AMD EPYC 9R45).", "r²SCAN+rVV10 force constants by finite differences in our DFT code, 5 runs (160 to 165 atoms): 569 to 1,384 s each on 16 vCPUs (AMD EPYC, Intel Xeon).", "r²SCAN+rVV10 force constants by finite differences in our DFT code, 2 runs (2 to 5 atoms): 35 to 53 s each on 8 vCPUs (AMD EPYC, AMD EPYC 9755).", "single points of a molecule or a capped cluster in HSE06-D3(BJ), ωB97M-V, r²SCAN+rVV10, in a triple-zeta basis, in our DFT code, 7 runs (2 to 24 atoms): 4 to 89 s each on 8 vCPUs (AMD EPYC, Intel Xeon).", "CCSD(T) of a molecule or a capped cluster in a triple-zeta basis, with MP2 in a quadruple-zeta one, in our DFT code, 3 runs (2 to 19 atoms): 5 to 231 s each on 8 vCPUs (AMD EPYC, Intel Xeon).", "CCSD(T) of a molecule or a capped cluster in a triple-zeta basis, with MP2 in a quadruple-zeta one, in our DFT code, 4 runs (22 to 24 atoms): 119 to 173 s each on 16 vCPUs (AMD EPYC, Intel Xeon)."]}